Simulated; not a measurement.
{"formula": "Mg7Zn2", "space_group": "P-3m1", "property": "optical response and colour of a metal", "method": {"name": "r²SCAN", "program": "dft", "known_error": "In our tests on 21 metals, its reflectance near 633 nm missed the measured one by 4 percentage points in the median, but by 19 to 28 in copper, TiN and AuAl₂, and in an earlier test by 38 in VN."}, "notes": ["The spectrum is that of independent particles, without local fields or spin–orbit coupling. The free electrons' damping isn't calculated, but taken as 0.1 eV. The transitions between bands are smeared by 0.1 eV, and their lifetimes, which would smooth peaks and dips, are left out.", "A reflectance is a flat surface's at normal incidence, and the colour is that of its mirror reflection in daylight. They and ε are means over polarisations. The film is free-standing and has that mean ε, and the sunlight is AM1.5G. The sphere is far smaller than the wavelength, and a value for a range is a mean over photon energy.", "The lowest plasmon is taken as the first energy at which ε₁ rises through zero with an ε₂ under 2, or under 5 if that zero is sharp. The strongest peak of energy loss can lie far higher. Over 8 eV ε₁ often grazes zero, so the plasmon can be many eV wide, and another zero could have counted. Its energy hasn't been tested against measurement."], "structure": {"cell": {"a": 4.833, "c": 8.988}, "sites": [["Mg", "1a", 0, 0, 0], ["Mg", "2c", 0, 0, 0.3307], ["Mg", "2d", "1/3", "2/3", 0.1797], ["Mg", "2d", "1/3", "2/3", 0.5464], ["Zn", "2d", "1/3", "2/3", 0.8564]], "relaxed_in": "r²SCAN", "starting_structure": "a calculated one from the Alexandria database"}, "values": {"unscreened_plasma_energy_of_free_electrons_eV": 6.93, "least_unscreened_plasma_energy_over_polarisations_eV": 6.8, "polarisation_of_plasmon_and_onset": "none, as they are those of the mean ε", "lowest_plasmon_eV": 11.25, "interband_onset_eV": null, "reflectance_percent": {"450 nm": 88, "550 nm": 87, "633 nm": 87, "650 nm": 87}, "permittivity_at_633_nm": {"ε1": -33, "ε2": 15}, "interband_ε2": {"0.5 eV": 130, "0.75 eV": 110, "1 eV": 87, "1.25 eV": 41, "1.5 eV": 28, "2 eV": 13, "3 eV": 3.7, "5 eV": 0.65}, "plasmonic_quality_−ε1/ε2_at_633_nm": 2.2, "colour_CIELAB": {"L*": 95, "a*": 0, "b*": -1, "C*": 1}, "sunlight_absorbed_by_an_opaque_piece_percent": 13, "daylight_through_a_10_nm_film_percent": 19, "width_of_hyperbolic_range_eV": 0.0, "absorption_of_a_small_sphere_in_water_um2_per_um3": {"400 to 700 nm": 5.3, "700 to 1350 nm": 1.3}, "mean_interband_ε2_from_800_to_2500_nm": 76}, "ground_state": {"method": "r²SCAN", "program": "dft", "energy_above_hull_meV_per_atom": 55, "magnetic_order": "none"}, "notes_on_the_results": {"notes": ["The free electrons' plasma energy is 6.93 eV (7.0 across c and 6.8 along c). With the transitions between bands, the lowest plasmon lies at 11.25 eV, where the mean ε₁ rises through zero and ε₂, with the free electrons' part, is 0.16.", "The mean ε₂ of the transitions between bands is already over 1 at 0.3 eV, the lowest energy that is looked at, so no onset is given. But it falls under 1 higher up. Counting only energies below 5 eV, it stays there longest from 4.42 eV, and that stretch lasts up to 20 eV, as far as is looked. A clear window, in which it stays under 1 just above the plasmon, is looked for only where the plasmon lies under 5 eV.", "At 633 nm, depending on the polarisation, it reflects 86% across c and 88% along c, a contrast of 2 points.", "The absorption of a small sphere of it in water has no strong, clear peak between 0.5 and 5 eV, but rises to 223 μm² per μm³ by 5 eV. The sphere's plasmon needs ε₁ near −3.5 and a small ε₂."]}, "run_times": {"this_property": ["r²SCAN single point with independent-particle optics (9 atoms, 405 k-points, 102 bands, k·p interpolation between the k-points): 68 s on 4 vCPUs (AMD EPYC)."]}}